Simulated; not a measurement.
{"formula": "NiRh2Ir9", "space_group": "P4/mmm", "property": "electric field gradients and quadrupole couplings", "method": {"name": "r²SCAN", "program": "our DFT code", "known_error": "These runs use our DFT code's usual PAW data, as the ground state did."}, "notes": ["The gradients are for atoms at rest. Vzz is the tensor's principal value of largest size. A coupling is the size of eQVzz/h, for the isotope's tabulated quadrupole moment Q (Stone, IAEA, INDC(NDS)-0833, 2021). A site's number counts its element's sites in the structure's order.", "Spin–orbit coupling is left out, which can move the gradients at and beside Ir. In our tests it moved some heavy elements' by next to nothing, and Bi's in Bi₂Se₃ by over half.", "The gradients are those of the magnetic state, whose order, uneven filling of the orbitals or slight distortion can give a site a gradient or an asymmetry that the structure's symmetry forbids. Where it makes a site's atoms differ, the largest is given. An NQR line leaves out the hyperfine field of that order, which would split it.", "The remaining notes are on the crystal's structure and ground state.", "r²SCAN can give a metal moments that are too large, or that the real one lacks, and can choose the wrong order."], "caution": "Some of these results are doubtful; see the notes after them.", "values": {"sites": {"Ni": {"Vzz_1e21_V_per_m2": -0.48, "asymmetry": 0.0, "isotope": "61Ni", "quadrupole_coupling_size_MHz": 1.86, "highest_NQR_line_MHz": 0.93}, "Rh": {"Vzz_1e21_V_per_m2": 0.22, "asymmetry": 0.0}, "Ir1": {"Vzz_1e21_V_per_m2": -6.74, "asymmetry": 0.0, "Vzz_axis": "along c", "isotope": "191Ir", "quadrupole_coupling_size_MHz": 133, "highest_NQR_line_MHz": 66.5}, "Ir2": {"Vzz_1e21_V_per_m2": -2.27, "asymmetry": 0.31, "Vzz_axis": "at right angles to c", "isotope": "191Ir", "quadrupole_coupling_size_MHz": 44.8, "highest_NQR_line_MHz": 22.7}, "Ir3": {"Vzz_1e21_V_per_m2": -1.63, "asymmetry": 0.0, "Vzz_axis": "along c", "isotope": "191Ir", "quadrupole_coupling_size_MHz": 32.1, "highest_NQR_line_MHz": 16.1}, "Ir4": {"Vzz_1e21_V_per_m2": -4.63, "asymmetry": 0.03, "Vzz_axis": "at right angles to c", "isotope": "191Ir", "quadrupole_coupling_size_MHz": 91.4, "highest_NQR_line_MHz": 45.7}}}, "structure": {"cell": {"a": 3.821, "c": 11.417}, "sites": [["Ni", "1a", 0, 0, 0], ["Rh", "2g", 0, 0, 0.331], ["Ir", "1c", 0.5, 0.5, 0], ["Ir", "2e", 0, 0.5, 0.5], ["Ir", "2h", 0.5, 0.5, 0.3326], ["Ir", "4i", 0, 0.5, 0.1639]], "relaxed_in": "r²SCAN", "starting_structure": "a calculated one from the Alexandria database"}, "ground_state": {"method": "r²SCAN", "program": "our DFT code", "energy_above_hull_meV_per_atom": 40, "magnetic_order": "ferromagnetic", "kind_of_order_is_decided_in_this_method": false}, "notes_on_the_results": {"notes": ["At Ir2, a coarser mesh of k-points changes the gradient by 7%.", "At Ir3, a coarser mesh of k-points changes the gradient by 5%.", "By Löwdin's projections in our DFT code, Ir1's d orbitals hold 7.89 electrons, and dxy + dx²−y² − (dxz + dyz)/2 − dz² is +0.07, with z along the axis of Vzz; Ir2's d orbitals hold 7.85 electrons, and dxy + dx²−y² − (dxz + dyz)/2 − dz² is +0.02, with z along the axis of Vzz; Ir4's d orbitals hold 7.89 electrons, and dxy + dx²−y² − (dxz + dyz)/2 − dz² is +0.05, with z along the axis of Vzz. These counts move charge from anions to cations, so they compare only between sites with like neighbours, and to about 0.03 electron. A positive imbalance makes Vzz more positive, but uneven p orbitals, which aren't counted, often outweigh it.", "The gradient at Ir1, Ir2, Ir3 and Ir4 is less sure than the known error says.", "The gradient at Ni is less sure than the known error says. In our repeats of gradients over 0.3 × 10²¹ V/m² that passed our other checks, our DFT code's and VASP's sizes differed by over a quarter at 17 of 48 sites of Ni, against 4% of the sites of most other elements.", "At Ni and Rh, a coarser mesh of k-points may change the gradient by up to a quarter, or by 0.04 × 10²¹ V/m² where it is small.", "The remaining notes are on the crystal's structure and ground state.", "The magnetic order is undecided, since the lowest states are too close to rank with confidence."]}, "run_times": {"this_property": ["Our DFT code, r²SCAN single point with electric field gradients (12 atoms, 1,152 k-points, spin-polarised): 37 s on 16 vCPUs (Intel Xeon).", "Our DFT code, r²SCAN single point with electric field gradients on a coarser k-mesh as a check (12 atoms, 486 k-points, spin-polarised): 2.8 min on 4 vCPUs (Intel Xeon).", "Our DFT code, r²SCAN single point (12 atoms, 648 k-points, spin-polarised): 87 s on 16 vCPUs (Intel Xeon).", "Together these used 44 vCPU-minutes."]}}